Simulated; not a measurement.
{"formula": "Rb4KTl3Cl8", "space_group": "R-3m", "property": "band gap", "method": {"name": "HSE06, without phonons or spin–orbit coupling, but for the values that name the coupling", "program": "dft", "known_error": "In our tests on ten halides of Tl or Pb, HSE06 without spin–orbit coupling missed the measured gap by 0.3 eV on average, either way."}, "notes": ["Whether the gap is direct is left open, since the calculated cell is nearly 4 copies of a smaller one, whose bands it folds together.", "The change that spin–orbit coupling makes to the gap is from HSE06 made self-consistent with it.", "In our tests on five halides of Tl or Pb, HSE06's gap with the coupling was 0.4 to 1.0 eV narrower than the measured one."], "structure": {"cell": {"a": 9.122, "c": 22.239}, "sites": [["Rb", "3a", 0, 0, 0], ["Rb", "9e", 0.5, 0, 0], ["K", "3b", 0, 0, 0.5], ["Tl", "9d", 0.5, 0, 0.5], ["Cl", "6c", 0, 0, 0.2487], ["Cl", "18h", 0.1644, 0.8356, 0.5808]], "relaxed_in": "r²SCAN+rVV10", "starting_structure": "a calculated one from the Alexandria database"}, "values": {"band_gap_eV": 4.78, "gap_type": null, "least_direct_gap_eV": null, "band_gap_with_spin_orbit_eV": 4.58}, "ground_state": {"method": "r²SCAN+rVV10", "program": "dft", "energy_above_hull_meV_per_atom": 19, "band_gap_eV": 4.16, "band_gap_with_spin_orbit_eV": 3.95, "magnetic_order": "none"}, "run_times": {"this_property": ["HSE06 single point (16 atoms, 2×2×2 k-mesh): 11 s on 16 vCPUs (Intel Xeon).", "HSE06+SOC single point (16 atoms, 2×2×2 k-mesh): 51 s on 16 vCPUs (AMD EPYC).", "Together these used 17 vCPU-minutes."]}}